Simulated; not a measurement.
{"formula": "Cu2PtO5", "space_group": "C2/c", "property": "band gap", "method": {"name": "HSE06, without phonons or spin–orbit coupling", "program": "dft", "known_error": "In our tests on nine magnetic oxides of copper, HSE06's gap was always wider than the measured one, by 1.4 eV on average."}, "notes": ["Whether the gap is direct is judged in the zone of the magnetic cell, which is twice as large as the crystal's primitive cell and folds its bands.", "HSE06 with spin–orbit coupling isn't set up here for magnets.", "Spin–orbit coupling, which is left out, may change this gap.", "The remaining notes are on the crystal's structure and ground state.", "Without a U, r²SCAN can turn an insulating oxide or halide with moments into a metal.", "r²SCAN can give a metal moments that are too large, or that the real one lacks, and can choose the wrong order."], "caution": "Some of these results are doubtful; see the notes after them.", "structure": {"cell": {"a": 9.697, "b": 5.147, "c": 7.021, "beta": 110.79}, "sites": [["Cu", "8f", 0.1289, 0.4857, 0.2191], ["Pt", "4a", 0, 0, 0], ["O", "4e", 0, 0.8087, 0.25], ["O", "8f", 0.0822, 0.3405, 0.4496], ["O", "8f", 0.1921, 0.1616, 0.1428]], "relaxed_in": "r²SCAN", "starting_structure": "a calculated one from the Alexandria database"}, "values": {"band_gap_eV": 0.94, "gap_type": "indirect", "least_direct_gap_eV": 1.03, "band_gap_with_spin_orbit_eV": null, "sizes_of_the_largest_moments_within_atomic_spheres_μB": {"Cu": 1.01, "O": 0.43}}, "ground_state": {"method": "r²SCAN", "program": "dft", "energy_above_hull_meV_per_atom": 65, "band_gap_eV": 0.0, "band_gap_with_spin_orbit_eV": 0.0, "magnetic_order": "antiferromagnetic"}, "notes_on_the_results": {"notes": ["HSE06 can hold up moments and open a false gap in a compound of a 4d or 5d metal that is really a metal, as many ruthenates and molybdates are.", "The structure was relaxed as a metal's, since r²SCAN leaves it no gap.", "The remaining notes are on the crystal's structure and ground state.", "In its magnetic order, a distortion strains the crystal by up to 0.3% and shifts atoms by up to 0.04 Å, which is averaged out in the structure that is given."]}, "run_times": {"this_property": ["HSE06 single point with band energies, 3 runs (32 atoms, 60 k-points, spin-polarised): from 2.5 min to 3.4 min (both of those: bands at 8 k-points) on 32 vCPUs (AMD EPYC), summing to 8.6 min.", "PBEsol+U single point, 6 runs (32 atoms, 12 k-points, spin-polarised): 16 to 33 s each on 4 vCPUs (AMD EPYC), summing to 2.5 min.", "PBEsol+U search for the lowest filling of the orbitals (32 atoms, 12 k-points, spin-polarised, light settings): 59 s on 4 vCPUs (AMD EPYC).", "Together these used 4.8 vCPU-hours."]}}